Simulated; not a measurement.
{"formula": "MgBe2TeO6", "space_group": "C2/c", "property": "electric field gradients and quadrupole couplings", "method": {"name": "r²SCAN", "program": "dft", "known_error": "In our tests on 74 crystals, 83 quadrupole couplings of various elements lay typically 10% from the measured ones, and within 25% four times in five, though small ones can be far off."}, "notes": ["The gradients are for atoms at rest. Vzz is the tensor's principal value of largest size. A coupling is the size of eQVzz/h, for the isotope's tabulated quadrupole moment Q (Stone, IAEA, INDC(NDS)-0833, 2021). A site's number counts its element's sites in the structure's order.", "Spin–orbit coupling is left out, which can move the gradients at and beside Te. In our tests it moved some heavy elements' by next to nothing, and Bi's in Bi₂Se₃ by over half.", "The remaining notes are on the crystal's structure and ground state.", "The gap in r²SCAN is typically 20 to 30% too narrow, by our tests."], "structure": {"cell": {"a": 9.799, "b": 8.363, "c": 5.396, "beta": 113.57}, "sites": [["Mg", "4e", 0, 0.0981, 0.25], ["Be", "8f", 0.2034, 0.4255, 0.1578], ["Te", "4e", 0, 0.7253, 0.25], ["O", "8f", 0.1004, 0.2692, 0.1291], ["O", "8f", 0.1172, 0.0988, 0.6855], ["O", "8f", 0.1522, 0.4367, 0.8151]], "relaxed_in": "r²SCAN", "starting_structure": "a calculated one from the Alexandria database"}, "values": {"sites": {"Mg": {"Vzz_1e21_V_per_m2": 1.85, "asymmetry": 0.4, "Vzz_axis": "at 81° to its shortest bond (to O)", "isotope": "25Mg", "quadrupole_coupling_size_MHz": 8.89, "highest_NQR_line_MHz": 2.59}, "Be": {"Vzz_1e21_V_per_m2": 0.23, "asymmetry": 0.43, "isotope": "9Be", "quadrupole_coupling_size_MHz": 0.296, "highest_NQR_line_MHz": 0.153}, "Te": {"Vzz_1e21_V_per_m2": -13.7, "asymmetry": 0.12}, "O1": {"Vzz_1e21_V_per_m2": 12.1, "asymmetry": 0.41, "isotope": "17O", "quadrupole_coupling_size_MHz": 7.46, "highest_NQR_line_MHz": 2.17}, "O2": {"Vzz_1e21_V_per_m2": 9.44, "asymmetry": 0.17, "isotope": "17O", "quadrupole_coupling_size_MHz": 5.84, "highest_NQR_line_MHz": 1.74}, "O3": {"Vzz_1e21_V_per_m2": 11.3, "asymmetry": 0.77, "isotope": "17O", "quadrupole_coupling_size_MHz": 6.97, "highest_NQR_line_MHz": 1.91}}}, "ground_state": {"method": "r²SCAN", "program": "dft", "energy_above_hull_meV_per_atom": 66, "magnetic_order": "none"}, "run_times": {"this_property": ["r²SCAN single point with electric field gradients (20 atoms, 196 k-points): 7 s on 16 vCPUs (Intel Xeon)."]}}